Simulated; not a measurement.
{"formula": "Cs2LaCu3F12", "space_group": "R-3m", "property": "relaxed structure and formation energy", "method": {"name": "r²SCAN", "program": "dft", "known_error": "On oxides and halides in our tests, it missed measured formation enthalpies by 0.07 eV per atom and volumes by 1% on average. Its competing phases and elements may have used any of our builds. Put on one zero, their energies agreed within 0.13 meV per atom in nine of ten, but about one magnetic run in fifty ended in another state."}, "notes": ["A learned potential took the relaxation's first steps, and DFT finished it. No distortion of lower symmetry was looked for, except any that an order of spins or orbitals brings, so the crystal may be unstable against one.", "The hull is built from a list of measured and predicted phases of these elements, in the same method. Most of those were relaxed by a learned potential and then loosely by DFT, which in a few left the potential's cell as it was.", "In our tests the cohesive energies of 22 transition metals missed by 0.4 eV per atom on average, and a compound carries its elements' errors in proportion.", "A label such as F1 counts that element's sites, in the structure's order.", "The formation energy is relative to bcc Cs, double hcp La, fcc Cu and F₂ molecules.", "Our list of phases has no other structure of this formula, so none was compared.", "Without a U, r²SCAN can turn an insulating oxide or halide with moments into a metal.", "r²SCAN can give a metal moments that are too large, or that the real one lacks, and can choose the wrong order."], "caution": "Some of these results are doubtful; see the notes after them.", "structure": {"cell": {"a": 7.664, "c": 16.67}, "sites": [["Cs", "6c", 0, 0, 0.3922], ["La", "3a", 0, 0, 0], ["Cu", "9d", 0.5, 0, 0.5], ["F", "18h", 0.1206, 0.8794, 0.152], ["F", "18h", 0.1701, 0.8299, 0.9466]], "relaxed_in": "r²SCAN", "before_relaxation": {"source": "a calculated one from the Alexandria database", "space_group": "R-3m", "cell": {"a": 7.693, "c": 17.397}, "sites": [["Cs", "6c", 0, 0, 0.3906], ["La", "3a", 0, 0, 0], ["Cu", "9d", 0.5, 0, 0.5], ["F", "18h", 0.1233, 0.8767, 0.1571], ["F", "18h", 0.1656, 0.8344, 0.9459]]}}, "values": {"formation_energy_eV_per_atom": -2.689, "energy_above_hull_meV_per_atom": 36, "cohesive_energy_eV_per_atom": 4.22, "band_gap_eV": 0.0, "states_at_fermi_level_per_eV_per_atom": 0.04, "unenhanced_sommerfeld_coefficient_mJ_per_K2_per_mol_of_atoms": 0.09, "density_g_per_cm3": 4.84, "volume_Å3_per_atom": 15.7, "magnetic_order": "ferromagnetic", "kind_of_order_is_decided_in_this_method": false, "net_moment_μB_per_formula_unit": 4.0, "dimensions_of_bonding": 3, "is_polar": false, "nearest_neighbours_Å": {"Cu–F": 1.89, "La–F": 2.43, "Cs–F": 2.86}, "neighbours": {"Cs": "9 F (3 at 2.86, 3 at 3.22 and 3 at 3.48 Å) [6 more F at 3.83 Å]", "La": "12 F (6 at 2.43 and 6 at 3.00 Å)", "Cu": "6 F (2 at 1.89 and 4 at 1.99 Å) [CuF₆ octahedron, angles 84 to 96°]", "F1": "2 Cu at 1.99 Å (148° apart), 1 La at 3.00 Å and 2 Cs at 3.22 and 3.48 Å", "F2": "1 Cu at 1.89 Å, 1 La at 2.43 Å and 1 Cs at 2.86 Å"}, "shortest_distances_of_other_pairs_Å": {"La–Cu": 3.55, "Cs–Cs": 3.59, "Cu–Cu": 3.83}, "lowest_mixture_of_other_formulas": [{"formula": "CsCu2F6", "space_group": "I4_1/amd", "share_of_atoms": 0.5, "formation_energy_eV_per_atom": -2.14, "structure_is_from": "the Materials Project"}, {"formula": "CsCuF3", "space_group": "I4/mcm", "share_of_atoms": 0.278, "formation_energy_eV_per_atom": -2.352, "structure_is_by_analogy": true}, {"formula": "LaF3", "space_group": "P-3c1", "share_of_atoms": 0.222, "formation_energy_eV_per_atom": -4.508, "structure_is_from": "the Materials Project"}], "energy_above_that_mixture_meV_per_atom": 36}, "notes_on_the_results": {"notes": ["The states at the Fermi level are averaged over about 0.1 eV. Its bands overlap so little that this average may be what gives it most of them, so they and the Sommerfeld coefficient are only rough.", "Through its 12 F, La shares faces with 6 Cu. Through its 6 F, Cu shares faces with 2 La, and corners with 4 Cu (Cu–F–Cu 148°). That count leaves out Cs.", "The magnetic order is undecided, since the lowest states are too close to rank with confidence.", "Any gap is under 0.05 eV, as the valence and conduction bands touch or nearly do. They are at most 0.01 eV apart."]}, "run_times": {"relaxation_and_ground_state": ["The learned potential PET-MAD, first guess at the structure, which DFT may not use (18 atoms): 12 s on 4 vCPUs (Intel Xeon).", "r²SCAN single point, 3 runs (18 atoms): from 16 s (98 k-points, light settings) to 26 s (98 k-points, spin-polarised, light settings) on 4 vCPUs (Intel Xeon), summing to 61 s.", "r²SCAN single point, 14 runs (spin-polarised): from 8 s (18 atoms, 128 k-points, light settings) to 2.1 min (72 atoms, 100 k-points) on 16 vCPUs, summing to 8.2 min.", "r²SCAN relaxation, 3 runs (spin-polarised): from 15 s (18 atoms, 5×5×5 k-mesh, 7 steps) to 2.5 min (72 atoms, 16 k-points, 11 steps) on 16 vCPUs (Intel Xeon), summing to 4.2 min.", "r²SCAN single point with band energies, 5 runs (18 atoms, 400 k-points, spin-polarised): from 23 s (bands at 56 k-points) to 35 s (bands at 38 k-points) on 16 vCPUs (Intel Xeon), summing to 2.3 min.", "Together these used 4.0 vCPU-hours."]}}